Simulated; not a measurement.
{"material": "amorphous C₈₂H₁₈ at 1.945 g/cm³", "family": "covalent amorphous films", "design": {"base": "C", "second": "H", "second_percent": 18, "third": null, "third_percent": 0, "fourth": null, "fourth_percent": 0, "packing": 63}, "nominal_atomic_percent": {"C": 82.0, "H": 18.0}, "method": "Learned potentials (NEPs) cooled 6 melts of about 111 atoms (starting temperature 4000 K) at 35 to 560 K/ps, at the design's density. Of several coolings of each, the amorphous one of lowest energy was annealed by the learned potential PET-MAD. The amorphous ones were 5 from NEP89. r²SCAN+rVV10 then relaxed each glass's atoms at 0 K. Springs hindered gas molecules from forming while it was hot, and where there is Si they also hinder any O from bonding to C or H. The density is an input. So fast a quench leaves far more dangling bonds than a real film has, and the composition may really crystallise or unmix. VASP then calculated the cells in r²SCAN+rVV10 at one k-point, without spin. A cell counts as relaxed if no force is over 0.15 eV/Å. A learned potential proposes how the ions follow a strain or a field, and directions in which it slides are pinned. That can leave one cell's modulus a fifth too high. The moduli are Voigt's averages, an upper bound. Neighbours are counted within 0.4 Å of the sum of their covalent radii but not across four-membered rings, and their means are over the atoms other than hydrogen. The mean bond length averages each kind of bond's median, and leaves out bonds to hydrogen. The formation energy is from the elements' crystals and molecules, whose runs had their own cutoff and k-meshes, with no correction. The electrons' responses are plain r²SCAN's. The spectrum is of independent electrons on a finer mesh, with the empty bands raised by HSE06's shift. The index is at 633 nm, from ε∞ in a finite field, with that spectrum's dispersion. A defect's absorption can pull a cell's index below √ε∞.", "check_against_measurements": {"summary": "Against measurements on deposited films, at their measured densities, this method's mean error, and its root-mean-square error in a change, were: Young's modulus 15% high and 31% (9 cases, and 4 with no value); index 31% high and 76% (10 cases, and 7 with no value); dielectric constant κ 4% low and 23% (13 cases, and 1 with no value). Over amorphous materials of all sorts, they were 1% high and 2% for 50 bond lengths, and 1% high and 13% for 53 coordination numbers. The index did no better than predicting no change. No formation energy or thermal conductivity was compared.", "properties": {"Young's modulus": {"bar": "missed, with an error in a change of 31%, against a bar of 22% and 143% for predicting no change", "least_change_taken_as_resolved": "37%"}, "dielectric constant κ": {"bar": "missed, with an error in a change of 23%, against a bar of 15% and 40% for predicting no change", "least_change_taken_as_resolved": "27%"}, "mean bond length": {"bar": "missed, with an error in a change of 2.7% among films, against a bar of 2% and 22% for predicting no change", "least_change_taken_as_resolved": "4%"}, "mean coordination number": {"bar": "missed, with an error in a change of 13% (15% among films), against a bar of 10% and 69% for predicting no change", "least_change_taken_as_resolved": "17%"}}, "failed": {"refractive index": "an error in a change of 76%, against a bar of 3.5% and 18% for predicting no change"}}, "caution": "Some of these results are doubtful; see the notes after them.", "density_g_per_cm3": {"mean": 1.945, "standard_error": 0.0, "cells": 5}, "youngs_modulus_gpa": {"mean": 188.708, "standard_error": 9.114, "cells": 5}, "mean_coordination": {"mean": 3.112, "standard_error": 0.03, "cells": 5}, "mean_bond_length_angstrom": {"mean": 1.44, "standard_error": 0.008, "cells": 5}, "formation_energy_ev_per_atom": {"mean": 0.37, "standard_error": 0.023, "cells": 5}, "pressure_gpa": {"mean": -0.359, "standard_error": 1.365, "cells": 5}, "reuss_lower_bound_on_youngs_modulus_gpa": 137.639, "neighbours": {"C": {"C": {"number": 2.893, "median_distance_angstrom": 1.44}, "H": {"number": 0.219, "median_distance_angstrom": 1.087}}, "H": {"C": {"number": 1.0, "median_distance_angstrom": 1.087}}}, "notes_on_the_results": {"remarks": ["1 of the 6 melts ended with crystallites or stacked layers, and is left out.", "Cell 1 gave no response to a field. Its ε∞ was very uneven or far too large, as a level in the gap can make it, and is left out.", "Cell 2 gave no response to a field. Its ε∞ was very uneven or far too large, as a level in the gap can make it, and is left out.", "Cell 3 gave no response to a field. Its gap in r²SCAN is under 0.25 eV, which is too narrow for a finite field.", "HSE06's highest filled and lowest empty levels at Γ, which may be a defect's, lie 0.43, 0.81, 0.35 eV apart in the cells. It puts the six levels on each side of the gap 0.53 eV further apart, on average, than r²SCAN does."]}, "run_times": ["melt and quenches on learned NEPs in LAMMPS, and an anneal on PET-MAD-S 1.6, 6 runs (111 to 112 atoms): 5,737 to 7,498 s each on 4 vCPUs (AMD EPYC).", "r²SCAN+rVV10 relaxation in VASP, 5 runs (111 to 112 atoms): 191 to 812 s each on 16 vCPUs (AMD EPYC, Intel Xeon).", "r²SCAN response to a field in VASP, 2 runs (112 atoms): 935 to 3,145 s each on 16 vCPUs (AMD EPYC, Intel Xeon).", "a step, with no result, 2 runs: 6,762 to 9,021 s each on 16 vCPUs (AMD EPYC).", "r²SCAN+rVV10 force constants in VASP, 2 runs (112 atoms): 505 to 613 s each on 16 vCPUs (AMD EPYC).", "r²SCAN+rVV10 elastic constants in VASP, 5 runs (111 to 112 atoms): 555 to 1,205 s each on 16 vCPUs (AMD EPYC).", "HSE06 levels in VASP, 3 runs (111 to 112 atoms): 48 to 202 s each on 16 vCPUs (AMD EPYC, Intel Xeon).", "r²SCAN optical spectrum in VASP, 3 runs (111 to 112 atoms): 160 to 271 s each on 16 vCPUs (AMD EPYC, Intel Xeon).", "r²SCAN response to a field in VASP, with no result: 50 s on 16 vCPUs (AMD EPYC)."]}